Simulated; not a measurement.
{"formula": "Ca5Bi3F", "space_group": "I4/mcm", "property": "Bader charges", "method": {"name": "r²SCAN+rVV10, with Bader's analysis of the density", "program": "our DFT code", "known_error": "In our tests on over 100 crystals, our DFT code's and VASP's mean charges of an element differed by 0.01 e in the median, and by about 0.3 e at most, in perchlorates, where our DFT code's match a calculation with all the electrons."}, "notes": ["Sites are numbered by element in the order of the structure's list, and are given only where an element's atoms differ by 0.05 e or more.", "A Bader charge is not an oxidation state: in a salt it's usually smaller, and in an alloy it also counts how the atoms share the space.", "Our own script averages the atoms' charges, and gives any maximum of the density on a bond between two like atoms of a non-metal or metalloid to those atoms.", "The values leave out spin–orbit coupling.", "The remaining notes are on the crystal's structure and ground state.", "Without spin–orbit coupling, the gap in r²SCAN+rVV10 of a compound of Pb, Bi or Po can be far wider than the real one, as it is in PbTe and Bi₂Te₃.", "With spin–orbit coupling a gap in r²SCAN+rVV10 is usually too narrow, so it needn't be nearer the real one than the gap without."], "structure": {"cell": {"a": 8.601, "c": 13.937}, "sites": [["Ca", "4c", 0, 0, 0], ["Ca", "16l", 0.1466, 0.6466, 0.1421], ["Bi", "4a", 0, 0, 0.25], ["Bi", "8h", 0.3429, 0.8429, 0], ["F", "4b", 0, 0.5, 0.25]], "relaxed_in": "r²SCAN+rVV10", "starting_structure": "a guess, made by putting other elements into another crystal's structure, and relaxing or resizing it with learned potentials"}, "values": {"mean_charges_e": {"Ca": 1.4, "Bi": -2.04, "F": -0.91}, "charges_of_unlike_sites_e": {"Bi1": -2.09, "Bi2": -2.01}, "mean_basin_volumes_Å3": {"Ca": 15.6, "Bi": 54.7, "F": 15.8}}, "ground_state": {"method": "r²SCAN+rVV10", "program": "our DFT code", "energy_above_hull_meV_per_atom": 0, "magnetic_order": "none"}, "run_times": {"this_property": ["Our DFT code, r²SCAN+rVV10 single point with Bader charges (18 atoms, 75 k-points): 43 s on 4 vCPUs (AMD EPYC)."]}}